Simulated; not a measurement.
{"formula": "Ag2Mo2O7", "space_group": "P-1", "property": "point defect", "of": {"defect": "Mo vacancy", "site": ["Mo", "2i", 0.3293, 0.3247, 0.7472]}, "method": {"name": "HSE06 supercell at one k-point, with the atoms held where r²SCAN left them after a search in PBEsol, and corrected for its size", "program": "VASP 6.6.1, with our DFT code for the band gap and the permittivities, and pydefect 0.10.1 for the correction"}, "notes": ["Each charge's spin was chosen at a k-point that splits degenerate levels, and in PBEsol unless another came close there, so a higher one may be the true one. Only the nearest neighbours are listed, so longer bonds may be left out.", "The remaining notes are on the crystal's structure and ground state.", "r²SCAN puts Cu's and Ag's filled d levels too high, so such a compound's gap is typically 0.8 to 1.5 eV too narrow, and can close."], "caution": "Some of these results are doubtful; see the notes after them.", "values": {"host_band_gap_eV": 3.08, "stable_charges": [0, -1, -2, -5, -6], "transition_levels": [{"charges": "0/-1", "above_valence_band_eV": 0.3, "below_conduction_band_eV": 2.78}, {"charges": "-1/-2", "above_valence_band_eV": 1.48, "below_conduction_band_eV": 1.61}, {"charges": "-2/-5", "above_valence_band_eV": 2.52, "below_conduction_band_eV": 0.56}, {"charges": "-5/-6", "above_valence_band_eV": 2.78, "below_conduction_band_eV": 0.3}]}, "structure": {"cell": {"a": 6.07, "b": 7.523, "c": 7.672, "alpha": 111.51, "beta": 92.5, "gamma": 113.14}, "sites": [["Ag", "2i", 0.2061, 0.2135, 0.2255], ["Ag", "2i", 0.2266, 0.7286, 0.5428], ["Mo", "2i", 0.2408, 0.7295, 0.0433], ["Mo", "2i", 0.3293, 0.3247, 0.7472], ["O", "2i", 0.075, 0.3789, 0.8928], ["O", "2i", 0.1388, 0.7502, 0.8383], ["O", "2i", 0.1669, 0.0537, 0.6667], ["O", "2i", 0.2501, 0.3902, 0.5647], ["O", "2i", 0.3571, 0.6409, 0.2682], ["O", "2i", 0.374, 0.9904, 0.2174], ["O", "2i", 0.4955, 0.3347, 0.0329]], "relaxed_in": "r²SCAN", "starting_structure": "a measured one from the Crystallography Open Database"}, "ground_state": {"method": "r²SCAN", "program": "our DFT code", "energy_above_hull_meV_per_atom": 0, "magnetic_order": "none"}, "notes_on_the_results": {"notes": ["Charges from +2 to −6 were calculated, in a supercell of 88 atoms whose images lie 10.0 Å apart. There, at one mean-value k-point, away from Γ, VASP relaxed 87 defect structures with PBEsol, and then, with r²SCAN, the best at each charge that the defect held. A relaxation stops, often at its first step in the second functional, once it is predicted to gain under 4 meV more in the first or 8 meV in the second, and that gain is counted. One that runs out of steps may have up to 50 meV left. The size correction (after Kumagai and Oba) uses a static permittivity of 10 to 24 by axis. Of two sites it is on the one that is lowest at a charge of −6, by 0.34 eV in PBEsol. Its other charges were started only there, and on another site its levels may differ.", "VASP then ran HSE06 on ten of the defect's structures and on the perfect cell, with the atoms held. Those are the states that were stable in r²SCAN or might become so, and the hybrid hasn't tested any other charge. The valence-band top is the perfect cell's highest level, moved by r²SCAN's step from its k-point to the true top, and the gap of 3.1 eV is HSE06's by our DFT code.", "As the Fermi level rises through the gap, the defect's charge goes from 0 to −1, then −2, then −5, then −6. (0/−1) lies 0.30 eV above the valence-band top and 2.78 eV below the conduction-band bottom. (−1/−2) lies 1.48 eV above the valence-band top and 1.61 eV below the conduction-band bottom. (−2/−5) lies 2.52 eV above the valence-band top and 0.56 eV below the conduction-band bottom. It takes more than one electron at once (negative U), and there the charge −3 lies 0.34 eV higher and −4 lies 1.23 eV higher. (−5/−6) lies 2.78 eV above the valence-band top and 0.30 eV below the conduction-band bottom. No positive state was found to be stable in the gap.", "Counting from the valence-band top, the study from r²SCAN's energies, in the same gap, has (0/−1) at 0.91 eV; (−1/−2) at 1.36 eV; (−2/−5) at 2.35 eV; (−5/−6) at 2.75 eV.", "At a charge of −6, one Ag atom nearby moves 2.5 Å towards the site, and then has 3 O at 2.10 to 2.44 Å, while one other Ag atom moves 1.5 Å towards the site. At a charge of −5, with one unpaired electron and 72% of the atoms' spin on one O and one Ag, one Ag atom nearby moves 2.4 Å towards the site, and then has 3 O at 2.03 to 2.30 Å. At a charge of −2, with two unpaired electrons and 94% of the atoms' spin on two O, one O atom nearby moves 1.3 Å, and then has 1 O at 1.23 Å. At a charge of −1, with one unpaired electron and 80% of the atoms' spin on two O, one O atom nearby moves 1.6 Å, into the empty site, and then has 2 O at 1.32 to 1.42 Å. At a charge of 0, one O atom nearby moves 1.7 Å, into the empty site, and then has 2 O at 1.31 to 1.38 Å.", "At a charge of −3, HSE06 leaves a force of 1.1 eV/Å, net of any in the perfect cell, on an atom of a localised state that misses being stable by 0.34 eV, so that state might gain up to some tenths of an eV by relaxing.", "At a charge of −4 or above, the vacancy's holes can bond the anions around it in many ways. So further starting structures brought those anions together, or moved one towards the empty site. The most promising new structures, if any, were also relaxed in r²SCAN, and count where it finds them clearly lower. A still lower one isn't ruled out. At a charge of −6 the correction for the cell's size is 4.4 eV. It takes the charge as a point, and hasn't been tested here at so high a charge, so what rests on that state is less sure than usual.", "In the study in r²SCAN, the last electron at a charge of −6 is bound hardly more deeply, if at all, than one that traps itself in the perfect crystal, which gains 0.28 eV with its self-interaction avoided. So it may belong or pass to the host, and that charge may not be stable. In such a compound of Mo, HSE06's gap may be too wide as well as too narrow, and the levels' depths err with it.", "Another form of this crystal is 2 meV per atom lower, so this one may be unstable to a distortion that this supercell can't hold."], "on_the_method": {"known_error": "This sort of defect wasn't checked systematically, but donors' levels deeper than 0.1 eV were 0.3 eV from measured ones on average, and anion vacancies' 0.5 eV."}}, "run_times": {"this_property": ["Our DFT code, r²SCAN single point (22 atoms, 36 k-points): 15 s on 4 vCPUs (AMD EPYC).", "Our DFT code, HSE06 single point with band energies (22 atoms, 36 k-points, bands at 2 k-points): 2.8 min on 16 vCPUs (AMD EPYC).", "Our DFT code, r²SCAN single point with band energies (22 atoms, 64 k-points, bands at 4 k-points): 10 s on 16 vCPUs (AMD EPYC).", "Our DFT code, r²SCAN DFPT Γ-point phonons, permittivity and Born charges with their ground state (22 atoms, 64 k-points, further k-points of its own for the field's response): 92 s on 16 vCPUs (AMD EPYC).", "pydefect, finite-size charge corrections, 105 runs: 2 to 6 s each on 4 vCPUs, summing to 4.3 min.", "Its runs, timed or not, include those on the perfect crystal, and the semilocal search for the defect's structures."]}}